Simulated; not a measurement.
{"formula": "Na2CoGeO4", "space_group": "Pc", "property": "surface energy and band edges", "of": {"face": "(0 1 1)", "terminations": ["half a plane of Na, with O at 0.37 Å beneath it as cut", "half a plane of Na, with Na at 0.64 Å and O at 0.78 Å beneath it as cut"]}, "method": {"name": "r²SCAN+U (U = 2.3 eV on Co) on a slab", "program": "dft", "known_error": "Magnets with a gap are untested, and on ten faces of other crystals ionisation energies were on average 0.8 eV too low in r²SCAN and 0.4 eV off in HSE06, and up to 1.7 and 1.1 too low. No slab in those tests had a U."}, "notes": ["The slab was started in the crystal's magnetic order, and no other was tried at the face.", "The moments are sizes, for each element's outermost atoms, however deep those lie. Each is within a sphere whose radius is about 0.4 of its atom's shortest bond, so a change in that bond at the face changes the value by that alone.", "The cut leaves half of one plane on each side, and a face that ends in a whole plane can have very different values.", "The cut breaks 11.4 Na–O (2.27 to 3.03 Å) and 4.1 Co–O (1.97 to 1.99 Å) bonds per nm², for the two new faces together.", "The slab's two sides differ, so its energy and stress are their means, and any pair of numbers is in the order of the terminations.", "The slab is bare and stoichiometric. A learned potential (PET-OMat) chose its cut and starting positions, from which r²SCAN+U relaxed it, with its middle held. A reconstruction may have been missed.", "The remaining notes are on the crystal's structure and ground state.", "In our tests on oxides, the gap in r²SCAN with a U missed measured ones by 0.5 eV on average, and was about as often too wide as too narrow.", "r²SCAN+U can choose the wrong magnetic order, or give one to a crystal that really has none."], "caution": "Some of these results are doubtful; see the notes after them.", "values": {"mean_surface_energy_J_per_m2": 0.81, "ionisation_energy_eV": [5.42, 4.09], "electron_affinity_eV": [3.09, 1.76], "mean_tensile_surface_stress_averaged_over_directions_N_per_m": 0.1, "outer_atoms_move_out_from_slab_middle_A": [{"Na": 0.04}, {"Na": -0.98}], "moment_within_spheres_of_topmost_atoms_μB": [{"Co": 2.42}, {"Co": 2.47}], "their_moment_within_spheres_in_the_crystal_μB": [{"Co": 2.5}, {"Co": 2.5}]}, "structure": {"cell": {"a": 5.318, "b": 5.614, "c": 8.913, "beta": 126.6}, "sites": [["Na", "2a", 0, 0.1773, 0], ["Na", "2a", 0.2577, 0.3216, 0.7552], ["Co", "2a", 0.7618, 0.3154, 0.2482], ["Ge", "2a", 0.5208, 0.1834, 0.5024], ["O", "2a", 0.1774, 0.2947, 0.2971], ["O", "2a", 0.4613, 0.1194, 0.0269], ["O", "2a", 0.6357, 0.3431, 0.7049], ["O", "2a", 0.825, 0.2059, 0.4776]], "relaxed_in": "r²SCAN+U (U = 2.3 eV on Co)", "starting_structure": "a measured one from the Crystallography Open Database", "slab": {"atoms": 160, "thickness_A": 22.1, "surface_cell": {"a": 9.1, "b": 10.64, "gamma": 90.0}}}, "ground_state": {"method": "r²SCAN+U", "program": "dft", "energy_above_hull_meV_per_atom": 0, "magnetic_order": "ferromagnetic", "kind_of_order_is_decided_in_this_method": false}, "notes_on_the_results": {"notes": ["Those differ slightly, which adds to the error of any difference between the runs, and can by itself fail a check.", "Relaxing moves Na atoms by up to 1.4 Å, so the values are of a face that has rearranged, and may no longer end as it was cut.", "A calculation of the band edges in HSE06 failed.", "In the slab's middle, the orbitals that have a U started from the crystal's own filling. Near its faces they went on from a thinner slab's, which had started from that too. The free atoms were slightly shaken. Some or all of the outer Co ions ended in another filling than the crystal's. The outer ions' other fillings weren't searched, and one may lie lower.", "Another cut of this face, which the learned potential puts about as low or lower, wasn't calculated to the end or failed a check.", "The remaining notes are on the crystal's structure and ground state.", "The magnetic order is undecided, since the lowest states are too close to rank with confidence.", "The gap depends on the order: in r²SCAN+U and on the same k-points, another state, with opposed spins and no net moment, has a gap that is 0.16 eV wider."]}, "run_times": {"this_property": ["The learned potential PET-OMat, first guess at the structure, which DFT may not use (16 atoms): 8 s on 4 vCPUs (AMD EPYC).", "The learned potential PET-OMat, screening and relaxations of candidate slabs, 5 runs: from 12 s (at most 96 atoms) to 6.6 min (at most 96 atoms, 14 faces) on 16 vCPUs (AMD EPYC), summing to 18 min.", "r²SCAN+U relaxation in a fixed cell, 6 runs (spin-polarised): from 26 s (16 atoms, 60 k-points, 5 steps) to 9.6 min (160 atoms, 4 k-points, cell with vacuum, 8 steps) on 16 vCPUs (AMD EPYC), summing to 23 min.", "r²SCAN+U single point, 4 runs (16 atoms, spin-polarised): from 28 s (72 k-points) to 35 s (60 k-points) on 4 vCPUs (AMD EPYC), summing to 2.1 min.", "r²SCAN+U single point, 18 runs (spin-polarised): from 18 s (32 atoms, 36 k-points) to 30 min (96 atoms, 40 k-points, cell with vacuum) on 16 vCPUs (AMD EPYC), summing to 1.8 h.", "r²SCAN+U single point, 2 runs (176 atoms, spin-polarised, cell with vacuum): 16 min (4 k-points) and 1.9 h (33 k-points) on 32 vCPUs.", "r²SCAN+U single point with band energies, 2 runs (spin-polarised, cell with vacuum): 2.1 min (48 atoms, 12 k-points, bands at 29 k-points) and 11 min (160 atoms, 6 k-points, bands at 14 k-points) on 16 vCPUs (AMD EPYC).", "r²SCAN+U single point with band energies (16 atoms, 36 k-points, bands at 1 k-point, spin-polarised): 25 s on 4 vCPUs (AMD EPYC).", "HSE06 single point with band energies (16 atoms, 36 k-points, bands at 2 k-points, spin-polarised): 53 s on 16 vCPUs (AMD EPYC).", "HSE06 single point (32 atoms, 6 k-points, spin-polarised, cell with vacuum): 78 min on 16 vCPUs (AMD EPYC).", "HSE06 single point, out of memory (96 atoms, 4 k-points, spin-polarised, cell with vacuum): 83 s on 32 vCPUs (AMD EPYC).", "r²SCAN+U single point, with its SCF unconverged (96 atoms, 6 k-points, spin-polarised, cell with vacuum): 31 min on 16 vCPUs (AMD EPYC).", "r²SCAN+U single point (96 atoms, 6 k-points, spin-polarised, cell with vacuum): 75 min on 32 vCPUs (AMD EPYC).", "Together these used 181 vCPU-hours.", "These runs were for 6 cuts of its faces together."]}}